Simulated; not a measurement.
{"formula": "Mg2Pd3Au3", "space_group": "Pmmm", "property": "plasma frequency and Fermi velocity", "method": {"name": "r²SCAN", "program": "The DFT code and BoltzTraP2 26.3.1", "known_error": "In our tests on 28 metals, its plasma frequencies missed the measured ones by 13% in the median and were mostly too high, most of all in the magnets Fe and FeSn, at 1.7 and 2.6 times the measured."}, "notes": ["BoltzTraP2 interpolated the bands from 693 irreducible k-points. The sums over the Fermi surface are at 300 K, without spin–orbit coupling. The plasma frequency is Drude's, unscreened. All electrons are taken to have one mean free path λ, which isn't calculated. Correlations that make electrons heavier are left out."], "values": {"plasma_frequency_eV": 5.35, "rms_fermi_velocity_1e5_m_per_s": 9.09, "resistivity_times_mean_free_path_1e-16_ohm_m2": 16.9, "lowest_plasma_frequency_eV": 4.89, "highest_plasma_frequency_eV": 5.65, "resistivity_times_mean_free_path_along_best_axis_1e-16_ohm_m2": 15.7, "resistivity_times_mean_free_path_along_worst_axis_1e-16_ohm_m2": 19.1}, "structure": {"cell": {"a": 4.018, "b": 4.077, "c": 7.845}, "sites": [["Mg", "2q", 0, 0, 0.2413], ["Pd", "1b", 0.5, 0, 0], ["Pd", "1d", 0.5, 0, 0.5], ["Pd", "1e", 0, 0.5, 0], ["Au", "1g", 0, 0.5, 0.5], ["Au", "2t", 0.5, 0.5, 0.2455]], "relaxed_in": "r²SCAN", "starting_structure": "a calculated one from the Alexandria database"}, "ground_state": {"method": "r²SCAN", "program": "dft", "energy_above_hull_meV_per_atom": 0, "magnetic_order": "none"}, "notes_on_the_results": {"notes": ["The plasma frequency is 5.65 eV along c, 5.47 along a and 4.89 along b, with a root mean square of 5.35. On their own k-mesh, these sums have 0.21 states per eV and atom at the Fermi level.", "The resistivity times λ is 15.7 × 10⁻¹⁶ Ω m² along c, 16.3 along a and 19.1 along b, with a harmonic mean of 16.9."]}, "run_times": {"this_property": ["r²SCAN single point with band energies (8 atoms, 392 k-points, bands at 115 k-points): 22 s on 4 vCPUs (AMD EPYC).", "r²SCAN single point with band energies, 4 runs (8 atoms, 392 k-points): from 13 s to 18 s (both of those: bands at 320 k-points) on 16 vCPUs (AMD EPYC), summing to 61 s.", "BoltzTraP2, band interpolation and Boltzmann transport, 3 runs (8 atoms, 5 bands): from 9 s (276 irreducible k-points) to 12 s (693 irreducible k-points) on 4 vCPUs (AMD EPYC), summing to 31 s.", "Together these used 20 vCPU-minutes."]}}